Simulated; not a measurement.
{"formula": "Li2TlReCl8", "space_group": "P-1", "property": "refractive index and optical absorption", "method": {"name": "r²SCAN+rVV10 by independent particles, moved to HSE06's gap, without excitons, local fields, phonons or spin–orbit coupling", "program": "dft", "known_error": "We have no test on magnets, and in our tests on 54 other crystals with direct gaps over 1.2 eV, it missed the refractive index measured below the gap by 3% on average."}, "notes": ["Spin–orbit coupling, which is left out, may change the gap and this spectrum.", "The onsets share the error of HSE06's gap. In our one test on a magnet of a 4d or 5d metal HSE06's gap was about 2 eV wider than the measured one, and in 44 magnetic insulators of 3d metals it missed by 0.7 eV on average.", "Coordinates of k are in the reciprocal axes of the conventional cell.", "The remaining notes are on the crystal's structure and ground state.", "Without a U, the gap in r²SCAN+rVV10 of a compound with moments on an open d shell can be several times too narrow.", "The magnetic orders were compared without spin–orbit coupling, which is strong on Re, and can change which is lowest.", "r²SCAN+rVV10 can choose the wrong magnetic order, or give one to a crystal that really has none."], "caution": "Some of these results are doubtful; see the notes after them.", "structure": {"cell": {"a": 6.209, "b": 6.256, "c": 8.06, "alpha": 68.93, "beta": 88.89, "gamma": 79.22}, "sites": [["Li", "2i", 0.4697, 0.3206, 0.192], ["Tl", "1a", 0, 0, 0], ["Re", "1b", 0, 0, 0.5], ["Cl", "2i", 0.0842, 0.2638, 0.2227], ["Cl", "2i", 0.1288, 0.2127, 0.6492], ["Cl", "2i", 0.35, 0.7667, 0.5276], ["Cl", "2i", 0.4205, 0.7292, 0.0725]], "relaxed_in": "r²SCAN+rVV10", "starting_structure": "a calculated one from the Alexandria database"}, "values": {"refractive_index_at_long_wavelengths": 2.29, "electronic_permittivity": 5.37, "refractive_index_at_589_nm": 1.93, "refractive_index_at_589_nm_by_polarisation": {"along c": 1.99, "at 21° from b": 1.84, "perpendicular to the bc plane": 1.96}, "birefringence_at_long_wavelengths": 0.838, "birefringence_at_589_nm": 0.144, "abbe_number": null, "onset_of_direct_absorption_at_1_per_μm_eV": 1.41, "onset_above_band_gap_eV": 0.64, "onset_of_direct_absorption_at_10_per_μm_eV": 1.86, "direct_absorption_at_589_nm_per_μm": 32, "efficiency_of_an_ideal_solar_cell_0.5_μm_thick_by_direct_absorption_percent": 14.0}, "ground_state": {"method": "r²SCAN+rVV10", "program": "dft", "energy_above_hull_meV_per_atom": 69, "magnetic_order": "ferromagnetic", "kind_of_order_is_decided_in_this_method": false}, "notes_on_the_results": {"notes": ["Every transition is moved up by 0.86 eV, which makes the least direct gap 1.39 eV, as in HSE06. The band gap in HSE06 is 0.77 eV, and without a phonon or the flip of a spin nothing is absorbed between the two.", "The transition across r²SCAN+rVV10's least direct gap, at the zone-boundary point k = (0.5, 0.5, 0.5), is weak: its Kane energy 2|p|²/m is 0.02 eV, as a mean over polarisations. The first transition at that point whose mean Kane energy is 1 eV or more lies 0.52 eV higher.", "Some polarisation reaches 1 per μm at 1.39 eV, and at 1.53 eV all of them do, a spread of 0.13 eV. The first polarisation lies at 23° from c and the last at 26° from b, 89° apart.", "Up to 8 eV, the mean ε₂, smoothed by 0.1 eV, has peaks of 11 at 2.0 eV and 2.6 at 4.5 eV.", "Light of 589 nm lies above the direct gap, so the index there is the real part of a complex one, which we haven't tested and which can change fast with the wavelength. The mean index doesn't rise from 656 nm to 486, where it is 3.66 and 1.51, so it has no Abbe number.", "The mean indices, the absorption, its onsets and the efficiency are from n and k averaged over the three principal polarisations, whose permittivities are the eigenvalues of the complex tensor. The electronic permittivity is the mean of those eigenvalues in the static limit, and so needn't be the mean index squared. At 589 nm the three polarisations have indices of 1.88, 1.92 and 1.99, and coefficients 4πk/λ of 1.5, 3.7 and 90 per μm. The principal polarisations aren't all linear here, so their indices differ from those of linear ones, which give the birefringence. The onsets that are given for single polarisations are for linear ones, which needn't be these. Where the polarisations differ much, a real film or powder can be far from their mean, depending on its grains' size and orientation. Strong transitions at lower photon energies push at least one polarisation's ε₁ near or below zero there. Local fields and those transitions' lifetimes would move and weaken that resonance, so the values at this wavelength are only rough.", "Sunlight (AM1.5G) offers 56.4 mA/cm² above the band gap of 0.77 eV, of which a film 500 nm thick on a mirror, with no reflection at its front, absorbs 32.1 by direct transitions. With only the radiative loss of a perfect absorber with that gap, a film's efficiency would be 14.0%. That is as uncertain as the absorption near the edge.", "The shift exceeds the gap that it corrects, so the strength of the absorption near the edge is uncertain. Where that absorption is strong, the index is uncertain too, even at long wavelengths. In a magnet one shift for all transitions is crude, and those within an ion's own shell, which colour many such crystals, are missing. With Tl, spin–orbit coupling could lower the edge by anything from almost nothing to about 1.2 eV, and no value from this spectrum is corrected for that. If p, d or f levels of Tl and Re form a band edge, spin–orbit coupling mixes them, which can brighten a weak or forbidden transition, though not one that parity forbids, and can shrink the spread between polarisations.", "The remaining notes are on the crystal's structure and ground state.", "The magnetic order is undecided, since the lowest states are too close to rank with confidence."]}, "run_times": {"this_property": ["HSE06 single point with band energies, 2 runs (12 atoms, 32 k-points, bands at 9 k-points, spin-polarised): 44 to 99 s each on 16 vCPUs (Intel Xeon).", "PBEsol+U single point, 6 runs (12 atoms, 12 k-points, spin-polarised): 8 to 11 s each on 4 vCPUs (Intel Xeon), summing to 58 s.", "PBEsol+U search for the lowest filling of the orbitals (12 atoms, 12 k-points, spin-polarised, light settings): 8 s on 4 vCPUs (Intel Xeon).", "r²SCAN+rVV10 single point with independent-particle optics (12 atoms, 192 k-points, 105 bands, k·p interpolation between the k-points, spin-polarised): 88 s on 16 vCPUs (Intel Xeon).", "r²SCAN+rVV10 single point with independent-particle optics (12 atoms, 192 k-points, 1 k-point for the optics, 24 empty bands, spin-polarised): 92 s on 16 vCPUs (Intel Xeon).", "Together these used 91 vCPU-minutes."]}}